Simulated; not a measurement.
{"material": "amorphous Si₆₀B₃₂Zr₈ oxide", "nominal_atomic_percent": {"B": 11.27, "O": 64.79, "Si": 21.13, "Zr": 2.82}, "how_its_cells_were_made": "The learned potential PET-MAD-S 1.6 cooled 6 melts of about 100 atoms (starting temperature 4300 to 4500 K) at 120 K/ps, with its pressure corrected to DFT's, to 45% of their starting temperature, and then to 300 K in a few ps. VASP, in r²SCAN+rVV10 without spin, then relaxed each glass's atoms and volume at 0 K. Springs kept the hot anions from pairing. So fast a quench leaves more disorder than a real glass has, and the composition may really crystallise or unmix.", "cell": "Number 4 of 6. One cell's values scatter about the glass's.", "atoms_in_the_cell": {"B": 10, "O": 63, "Si": 21, "Zr": 3}, "structure": {"method": "A learned potential's quench, last relaxed in r²SCAN+rVV10 by our DFT code.", "cubic_cell_side_angstrom": 11.386, "positions_angstrom": {"B": [[8.9, 5.21, 9.83], [3.84, 3.37, 10.02], [9.63, 3.92, 6.61], [2.07, 4.9, 7.66], [8.71, 3.39, 0.3], [0.04, 3.94, 8.36], [6.01, 0.53, 6.0], [8.51, 10.45, 2.02], [7.51, 10.24, 5.21], [0.41, 3.61, 2.21]], "O": [[3.28, 4.68, 7.05], [3.17, 1.87, 3.69], [5.85, 1.35, 0.56], [5.9, 4.53, 7.39], [10.3, 11.04, 11.28], [10.39, 0.41, 6.79], [9.15, 4.27, 10.77], [3.24, 9.44, 3.96], [8.74, 7.36, 0.66], [8.43, 8.74, 10.16], [5.97, 0.48, 7.34], [1.91, 7.32, 4.52], [11.12, 4.46, 3.05], [5.79, 2.26, 3.32], [4.57, 6.74, 8.18], [3.11, 8.75, 6.44], [0.29, 3.94, 9.69], [7.16, 0.18, 5.29], [1.37, 10.38, 10.69], [7.63, 9.82, 1.16], [8.24, 0.32, 2.41], [4.63, 8.72, 1.9], [4.78, 2.41, 9.82], [1.91, 5.95, 8.53], [0.86, 2.4, 2.68], [8.24, 10.85, 8.14], [6.17, 0.03, 9.81], [10.14, 3.9, 7.9], [1.06, 4.02, 7.46], [10.33, 3.55, 5.5], [9.6, 9.76, 2.51], [4.62, 7.32, 5.09], [7.83, 5.09, 9.0], [1.53, 3.78, 4.74], [4.87, 0.94, 5.39], [1.34, 10.65, 6.81], [8.79, 9.84, 4.98], [10.99, 8.42, 10.8], [10.7, 8.09, 4.19], [6.55, 9.3, 5.41], [2.0, 8.77, 8.72], [9.21, 2.07, 0.3], [11.23, 10.57, 4.56], [0.65, 3.99, 0.91], [4.79, 11.26, 2.94], [2.74, 10.44, 1.52], [3.76, 9.18, 10.81], [7.82, 3.63, 1.27], [0.41, 1.74, 11.0], [4.13, 4.62, 9.49], [6.15, 7.98, 11.34], [8.34, 4.34, 6.48], [3.76, 6.82, 11.33], [7.23, 6.72, 6.93], [9.73, 6.31, 9.77], [9.85, 1.24, 9.24], [6.0, 9.35, 8.15], [3.66, 0.36, 10.77], [0.52, 8.17, 6.55], [2.66, 3.18, 10.69], [10.76, 10.21, 8.86], [1.05, 1.31, 5.21], [11.33, 5.87, 5.36]], "Si": [[3.86, 9.98, 2.6], [1.69, 9.12, 7.18], [4.61, 8.11, 0.41], [7.38, 5.21, 7.45], [1.05, 3.23, 10.92], [0.29, 0.05, 5.85], [9.77, 11.36, 8.22], [10.28, 1.21, 10.81], [9.58, 7.64, 10.65], [7.64, 8.52, 0.21], [10.06, 9.58, 4.05], [4.54, 5.09, 7.98], [0.41, 7.39, 5.13], [11.22, 9.99, 10.41], [4.65, 1.26, 3.82], [5.12, 1.01, 10.57], [2.84, 10.47, 11.29], [6.63, 10.81, 8.38], [0.03, 4.42, 4.67], [3.26, 8.13, 4.92], [1.68, 2.29, 4.1]], "Zr": [[3.04, 7.25, 9.46], [7.11, 1.88, 1.93], [5.77, 8.01, 6.65]]}}, "density": {"method": "The volume that VASP's r²SCAN+rVV10 gave after the learned potential's quench.", "known_error": "It was 4% from the measured density (root mean square) in 45 oxide glasses and dense films.", "g_per_cm3": 2.23}, "thermal_conductivity": {"method": "Calculated by the harmonic theory of Allen and Feldman, in r²SCAN+rVV10 without spin, by our plane-wave PAW DFT code. That relaxed the cell's atoms again at its volume, to 0.003 eV/Å, and found its force constants by perturbation theory, at 500 eV and Γ. They were interpolated to 4×4×4 wavevectors, with the long-ranged forces of the Born charges. A mode's diffusivity sums its couplings to the others by the heat flux, and we gave that sum's delta function a Gaussian's standard deviation of 1.7 meV, which is four spacings of the lower half of the modes. The modes have Bose–Einstein statistics, and the structure is frozen at every temperature. Anharmonicity, the long free paths of sound waves, any electrons' heat and a film's interfaces are left out.", "known_error": "It usually reads low, and it failed its check on films. For about 55 bulk oxide glasses at room temperature, it gave a median 0.8 of the measured value, and 0.65 to 1.1 for eight in ten. About a quarter of those were measured as diffusivities, which we multiplied by our own heat capacities. For 19 oxide and nitride films the median was 0.8 too, but that range was 0.5 to 1.6, and it predicted the changes between one laboratory's films no better than assuming none. In–Zn and In–Ga–Zn oxides read 0.45 to 0.75, and no oxide of Hf or Zr could be checked. Other temperatures are nearly unchecked, and the cold values can be much lower still, as Si₃N₄'s was at 100 K.", "cautions": ["Some of these results are doubtful; see the notes after them."], "at_300_k_w_per_m_k": 0.641, "along_x_y_and_z_at_300_k_w_per_m_k": [0.758, 0.544, 0.619], "by_temperature_w_per_m_k": {"100 K": 0.335, "150 K": 0.448, "200 K": 0.53, "250 K": 0.592, "300 K": 0.641, "400 K": 0.711, "500 K": 0.757, "600 K": 0.789}, "notes_on_the_results": {"cautions": ["In this cell, some interpolated modes away from Γ are imaginary, and are left out."]}}, "dielectric_response": {"method": "Perturbation theory in r²SCAN+rVV10 by our DFT code, on a shifted 2×2×2 mesh, with the ions' part from the harmonic modes at Γ. One soft mode can dominate that part in a cell.", "known_error": "These weren't themselves checked against measurements. In 356 oxide cells both constants were a median 2% above those of a method in VASP, whose static constant erred by about 25% against measured oxides. That one was 1.6 to 1.8 times too high for five of nine films with much La or Zr, and only 0.4 to 0.6 of the four highest measured constants, those of Nb₂O₅, SrTa₂O₆, LaLuO₃ and a bismuth borate.", "electronic_dielectric_constant": 2.2, "static_dielectric_constant": 4.11, "mean_born_charges_e": {"B": 2.26, "O": -1.62, "Si": 3.2, "Zr": 4.06}}, "run_times": ["r²SCAN+rVV10 relaxation, perturbation theory with a field and Allen–Feldman sums in our DFT code (97 atoms): 412 s on 16 vCPUs (AMD EPYC)."]}